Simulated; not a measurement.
{"material": "amorphous SiO₂/largely crystalline HfO₂ with an oxide layer of 50% In and 50% Nb", "family": "dipole layers between amorphous silica and largely crystalline hafnia", "design": {"dopant": "Nb", "codopant": "In", "share": 50}, "added_cations_1e14_per_cm2": {"In": 3.63, "Nb": 3.63}, "method": "Learned potentials made this structure. NEP89 quenched the two films, and PET-MAD relaxed them, and then, with every mass set to 25 u, melted the middle of the stack at 5000 K, held it at 3200 K for 4.5 ps, cooled it to 1400 K in 9 ps and then to 100 K, and relaxed it. r²SCAN at 500 eV (PAW, Γ point, dipole correction) then relaxed it for up to 12 steps, towards 0.12 eV/Å. Atoms tagged 0 stayed where the potentials put them, and those tagged 2 moved as one body. The undoped stacks' and crystalline oxides' values were calculated beforehand in the DFT code, with the same PAW files. A threshold shift is the vacuum step of a blank, which is the same stack with a layer of HfO₂, less this stack's.", "check_against_measurements": "This method missed its check: for six elements, differences between mean shifts were 0.32 V off, where 0.25 was allowed and predicting no change gives 0.44. That supports a large change's direction, and not its size. The other quantities are unchecked. No measured shift was compared for In. No measured shift was compared for Nb.", "limits": "There is no silicon channel, gate metal or fixed charge, and the layer was put at the interface by hand. The potentials have no explicit long-range electrostatics. PET-MAD's energies favour large dipoles more than r²SCAN's do, so it probably exaggerates differences between layers. The slab's free faces can set its gap. The melt's height is fixed by an assumed volume for each oxide, which the added thickness mostly repeats.", "note": "This is one small glass. Its step scatters from glass to glass by 0.6 to 1.2 V, depending on the layer, so only the mean of many is a prediction. A state's shares are as the DFT code divides it among the atoms, and another division would give other shares.", "zero_of_the_shifts": "The blank only adds HfO₂ to HfO₂, which should shift nothing, yet its vacuum step lies 0.26 ± 0.05 V from that of the stack with no layer, for an unknown cause. So the zero of these shifts is unsure by about that much, and those from the blank were mostly more negative than the measured ones. This layer's mean shift is negative from the blank and positive from the stack with no layer, so the calculation doesn't show which way it moves a threshold.", "threshold_shift_of_all_cells_V": {"mean": -0.036, "standard_error": 0.068, "cells": 126, "mean_from_the_stack_with_no_layer": 0.229}, "r2SCAN": {"vacuum_step_hafnia_less_silica_eV": -1.783, "slab_gap_eV": 3.472, "highest_filled_state_shares": {"O": 0.96, "Si": 0.01, "Hf": 0.03, "Nb": 0.0, "In": 0.0}, "lowest_empty_state_shares": {"O": 0.46, "Si": 0.01, "Hf": 0.05, "Nb": 0.2, "In": 0.27}, "threshold_shift_V": 1.236, "largest_force_left_eV_per_angstrom": 0.101, "dopants": {"In": {"effective_coordination_number": 4.97, "oxygen_bond_angstrom": 2.144, "share_of_its_oxygens_on_Si": 0.18, "share_of_its_oxygens_on_Hf": 0.76}, "Nb": {"effective_coordination_number": 4.76, "oxygen_bond_angstrom": 1.923, "share_of_its_oxygens_on_Si": 0.42, "share_of_its_oxygens_on_Hf": 0.47}}, "Si_O_Si_bridges": 41, "oxygens_on_one_Si": 14, "O_O_bonds": 0}, "structure_from_the_learned_potentials": {"cell_angstrom": [10.5, 10.5, 29.0], "elements": "O O Si Si O O O O O Si O O O Si Si Si O O Si O Si O O Si O Si O Si O O O O O O O Si Si O Si O Si Si Si O O O Si Si O Si O O O O Si O O Si O O O O O O Si O O O O O Si O Hf O O O O Hf Hf Hf O O O O O Hf O Hf O Hf O O O O Hf Hf O O Hf O O O Hf Hf Hf O O O O Hf O O Hf O O Hf Hf O O O O O O O O Hf O Hf O O O O Hf O O O Hf Hf O Hf O O Hf O Nb O O O Nb O O In In Nb O O O In O O O O In O O O Nb O", "tags": "010111000101001111101011001110110110000000100001010000011011101101010011221212221111212121112222121211121222112221121122122111121112122122211212111111111111111111111111", "positions_angstrom": [[4.548, 9.423, 6.09], [9.84, 3.526, 9.131], [1.286, 8.733, 8.699], [0.308, 2.292, 9.604], [6.344, 6.847, 17.1], [3.654, 1.311, 10.76], [8.358, 1.677, 8.26], [8.595, 7.397, 7.553], [8.01, 4.345, 7.365], [3.797, 6.254, 10.012], [7.079, 8.586, 5.6], [9.959, 1.099, 10.258], [4.397, 6.359, 8.477], [4.321, 5.8, 6.98], [3.114, 8.116, 12.136], [3.711, 0.634, 12.277], [7.541, 9.328, 13.068], [7.756, 2.06, 14.131], [8.361, 8.045, 13.653], [0.946, 1.65, 8.242], [9.36, 7.539, 9.006], [2.76, 8.645, 8.011], [5.928, 1.202, 9.481], [5.793, 4.557, 11.314], [8.089, 6.135, 5.374], [7.242, 4.876, 6.021], [3.249, 7.671, 10.57], [4.547, 2.058, 9.624], [5.034, 1.124, 13.056], [6.336, 0.711, 5.118], [3.919, 9.508, 12.228], [2.526, 5.251, 10.408], [6.229, 2.314, 7.157], [8.629, 6.853, 12.564], [2.01, 4.297, 12.868], [0.662, 1.818, 6.631], [0.393, 9.435, 6.024], [3.767, 2.085, 8.092], [6.037, 2.273, 5.56], [2.039, 2.406, 6.055], [8.977, 3.139, 7.829], [6.831, 1.205, 8.158], [10.203, 10.04, 10.573], [0.237, 0.528, 5.725], [6.647, 10.227, 7.537], [4.456, 2.57, 5.419], [3.451, 2.866, 6.674], [6.191, 5.415, 16.452], [1.895, 8.942, 5.582], [1.38, 4.497, 11.347], [9.952, 2.892, 6.546], [6.951, 3.549, 5.048], [3.434, 4.455, 6.957], [9.718, 8.455, 5.431], [8.378, 7.651, 5.966], [5.157, 3.471, 10.242], [1.274, 3.0, 10.687], [3.227, 8.516, 6.437], [7.621, 7.528, 14.972], [10.328, 5.081, 11.516], [10.165, 10.089, 12.176], [3.613, 6.975, 6.11], [7.439, 4.712, 11.464], [8.709, 6.4, 9.935], [6.135, 9.835, 6.04], [9.19, 8.979, 9.827], [0.512, 7.299, 8.876], [5.691, 2.149, 15.845], [0.296, 9.447, 7.637], [5.799, 5.492, 6.414], [8.787, 5.721, 11.402], [1.204, 9.617, 10.048], [1.506, 0.042, 22.422], [5.341, 8.796, 21.943], [7.757, 5.284, 19.087], [0.138, 0.045, 23.895], [0.709, 1.483, 17.835], [9.343, 1.791, 23.522], [1.505, 7.042, 22.421], [9.343, 8.79, 23.525], [0.25, 0.756, 14.998], [3.307, 8.616, 18.004], [9.284, 0.386, 19.312], [6.973, 0.105, 20.374], [5.386, 7.044, 23.901], [2.079, 8.002, 16.474], [8.198, 0.041, 23.95], [2.492, 5.164, 19.605], [2.618, 1.792, 22.138], [9.478, 5.335, 19.874], [6.553, 3.351, 20.377], [1.502, 3.49, 20.341], [0.138, 7.044, 23.896], [8.198, 3.542, 23.949], [4.09, 8.79, 23.526], [6.754, 7.042, 22.427], [3.139, 3.479, 15.035], [0.091, 5.297, 21.938], [9.646, 0.25, 17.032], [7.866, 1.792, 22.139], [6.034, 1.76, 18.486], [2.678, 4.681, 17.645], [5.808, 5.24, 19.649], [1.506, 3.542, 22.421], [7.793, 8.883, 19.558], [8.197, 7.041, 23.952], [5.386, 0.043, 23.9], [7.867, 5.293, 22.138], [5.567, 9.602, 15.295], [4.702, 1.929, 19.876], [7.868, 8.791, 22.139], [5.386, 3.543, 23.901], [4.09, 5.291, 23.527], [0.361, 3.877, 15.487], [1.316, 0.06, 20.241], [4.091, 1.79, 23.528], [4.669, 8.519, 19.671], [8.571, 9.055, 17.697], [0.091, 8.796, 21.938], [5.34, 5.296, 21.944], [1.533, 6.915, 20.286], [0.138, 3.543, 23.894], [2.945, 3.542, 23.949], [6.5, 7.308, 20.291], [0.397, 5.073, 18.517], [7.756, 1.854, 19.43], [3.377, 1.907, 18.26], [6.755, 0.041, 22.428], [6.096, 9.034, 18.421], [4.11, 3.92, 19.922], [4.12, 6.508, 19.579], [2.946, 0.041, 23.95], [6.548, 0.244, 14.041], [0.091, 1.796, 21.936], [2.619, 8.792, 22.135], [9.265, 7.45, 19.892], [9.342, 5.291, 23.523], [6.754, 3.542, 22.427], [5.339, 1.797, 21.943], [0.351, 1.899, 19.736], [2.083, 9.268, 15.08], [2.945, 7.041, 23.948], [6.897, 8.707, 16.426], [2.618, 5.292, 22.137], [7.452, 2.558, 15.838], [7.433, 4.475, 15.942], [0.804, 9.344, 17.665], [1.618, 8.423, 12.624], [0.699, 9.726, 13.744], [3.63, 6.816, 13.052], [2.25, 0.907, 13.055], [1.443, 2.459, 14.287], [0.464, 8.634, 19.697], [3.722, 5.122, 13.943], [7.93, 0.099, 15.785], [5.49, 4.542, 17.677], [4.042, 10.442, 19.939], [4.111, 3.173, 16.852], [8.527, 2.021, 17.419], [9.284, 3.177, 19.928], [5.183, 5.96, 10.803], [5.067, 5.38, 15.246], [2.479, 0.095, 18.319], [0.412, 6.879, 16.7], [2.452, 6.157, 15.489], [9.834, 8.577, 14.274], [1.095, 5.144, 16.596], [5.0, 4.347, 12.758]]}, "structure_after_r2SCAN": {"cell_angstrom": [10.5, 10.5, 29.0], "elements": "O O Si Si O O O O O Si O O O Si Si Si O O Si O Si O O Si O Si O Si O O O O O O O Si Si O Si O Si Si Si O O O Si Si O Si O O O O Si O O Si O O O O O O Si O O O O O Si O Hf O O O O Hf Hf Hf O O O O O Hf O Hf O Hf O O O O Hf Hf O O Hf O O O Hf Hf Hf O O O O Hf O O Hf O O Hf Hf O O O O O O O O Hf O Hf O O O O Hf O O O Hf Hf O Hf O O Hf O Nb O O O Nb O O In In Nb O O O In O O O O In O O O Nb O", "tags": "010111000101001111101011001110110110000000100001010000011011101101010011221212221111212121112222121211121222112221121122122111121112122122211212111111111111111111111111", "positions_angstrom": [[4.548, 9.423, 6.09], [9.837, 3.498, 9.142], [1.286, 8.733, 8.699], [0.289, 2.245, 9.6], [6.525, 6.506, 16.963], [3.682, 1.238, 10.718], [8.358, 1.677, 8.26], [8.595, 7.397, 7.553], [8.01, 4.345, 7.365], [3.847, 6.175, 9.991], [7.079, 8.586, 5.6], [9.927, 1.063, 10.261], [4.397, 6.359, 8.477], [4.321, 5.8, 6.98], [3.186, 7.984, 12.078], [3.794, 0.491, 12.189], [7.608, 9.159, 12.965], [8.08, 1.753, 13.94], [8.423, 7.87, 13.521], [0.946, 1.65, 8.242], [9.366, 7.507, 8.992], [2.76, 8.645, 8.011], [5.937, 1.162, 9.479], [5.866, 4.47, 11.202], [8.089, 6.135, 5.374], [7.242, 4.876, 6.021], [3.28, 7.585, 10.513], [4.553, 2.014, 9.587], [5.124, 0.978, 12.945], [6.336, 0.711, 5.118], [4.006, 9.368, 12.16], [2.584, 5.152, 10.345], [6.229, 2.314, 7.157], [8.724, 6.716, 12.428], [2.094, 4.181, 12.778], [0.662, 1.818, 6.631], [0.393, 9.435, 6.024], [3.767, 2.085, 8.092], [6.037, 2.273, 5.56], [2.039, 2.406, 6.055], [8.977, 3.139, 7.829], [6.831, 1.205, 8.158], [10.193, 10.002, 10.556], [0.237, 0.528, 5.725], [6.647, 10.227, 7.537], [4.456, 2.57, 5.419], [3.451, 2.866, 6.674], [6.376, 5.124, 16.206], [1.895, 8.942, 5.582], [1.445, 4.404, 11.278], [9.952, 2.892, 6.546], [6.951, 3.549, 5.048], [3.434, 4.455, 6.957], [9.718, 8.455, 5.431], [8.378, 7.651, 5.966], [5.175, 3.443, 10.118], [1.312, 2.9, 10.655], [3.227, 8.516, 6.437], [7.656, 7.257, 14.78], [10.4, 4.976, 11.435], [10.19, 10.003, 12.16], [3.613, 6.975, 6.11], [7.512, 4.577, 11.337], [8.754, 6.295, 9.843], [6.135, 9.835, 6.04], [9.182, 8.928, 9.834], [0.512, 7.299, 8.876], [5.982, 1.821, 15.544], [0.296, 9.447, 7.637], [5.799, 5.492, 6.414], [8.857, 5.583, 11.284], [1.204, 9.621, 10.038], [1.723, -0.414, 22.131], [5.558, 8.34, 21.652], [7.971, 4.822, 18.794], [0.355, -0.41, 23.604], [0.942, 1.081, 17.587], [9.56, 1.336, 23.231], [1.722, 6.586, 22.13], [9.56, 8.334, 23.234], [0.359, 0.499, 14.912], [3.428, 8.189, 17.803], [9.488, 0.018, 19.019], [7.205, -0.327, 20.097], [5.603, 6.589, 23.61], [2.195, 7.655, 16.266], [8.415, -0.414, 23.659], [2.711, 4.715, 19.321], [2.835, 1.336, 21.847], [9.664, 4.884, 19.62], [6.75, 2.918, 20.091], [1.742, 3.03, 20.06], [0.356, 6.589, 23.604], [8.415, 3.086, 23.658], [4.308, 8.335, 23.235], [6.972, 6.586, 22.136], [3.27, 3.23, 14.83], [0.308, 4.842, 21.647], [9.807, -0.119, 16.802], [8.083, 1.336, 21.848], [6.257, 1.323, 18.2], [2.872, 4.294, 17.368], [6.02, 4.817, 19.345], [1.723, 3.086, 22.13], [7.966, 8.424, 19.297], [8.414, 6.585, 23.661], [5.604, -0.412, 23.608], [8.084, 4.837, 21.847], [5.637, 9.359, 15.15], [4.91, 1.492, 19.571], [8.086, 8.335, 21.848], [5.604, 3.088, 23.61], [4.307, 4.836, 23.236], [0.392, 3.575, 15.261], [1.503, -0.385, 19.965], [4.308, 1.335, 23.237], [4.817, 8.081, 19.438], [8.716, 8.658, 17.465], [0.308, 8.34, 21.647], [5.557, 4.841, 21.653], [1.729, 6.468, 20.0], [0.355, 3.087, 23.602], [3.162, 3.087, 23.658], [6.696, 6.848, 20.012], [0.572, 4.589, 18.262], [7.968, 1.453, 19.154], [3.624, 1.478, 17.936], [6.972, -0.415, 22.136], [6.228, 8.655, 18.22], [4.329, 3.483, 19.605], [4.317, 6.068, 19.31], [3.163, -0.414, 23.659], [6.606, 0.069, 13.957], [0.308, 1.341, 21.645], [2.836, 8.336, 21.844], [9.45, 7.0, 19.629], [9.559, 4.836, 23.232], [6.971, 3.086, 22.136], [5.556, 1.341, 21.652], [0.551, 1.476, 19.476], [2.188, 8.986, 14.936], [3.162, 6.586, 23.657], [6.987, 8.428, 16.244], [2.835, 4.836, 21.846], [7.743, 2.324, 15.601], [7.624, 4.235, 15.625], [0.926, 8.956, 17.43], [1.662, 8.263, 12.492], [0.757, 9.515, 13.653], [3.712, 6.679, 12.962], [2.332, 0.704, 12.97], [1.537, 2.254, 14.106], [0.652, 8.177, 19.409], [3.809, 4.946, 13.804], [8.037, -0.217, 15.647], [5.718, 4.138, 17.38], [4.218, 10.025, 19.675], [4.341, 2.78, 16.549], [8.777, 1.725, 17.181], [9.488, 2.755, 19.724], [5.251, 5.892, 10.758], [5.201, 5.175, 15.068], [2.652, -0.297, 18.046], [0.555, 6.486, 16.551], [2.575, 5.854, 15.285], [9.892, 8.362, 14.194], [1.241, 4.769, 16.385], [5.09, 4.182, 12.621]]}, "run_times": ["melt and quench of 2 cells with the learned potential PET-MAD, 64 runs (168 atoms): 4,223 to 6,777 s each on 4 vCPUs (AMD EPYC).", "r²SCAN relaxation, 127 runs (168 atoms): 143 to 1,041 s each on 16 vCPUs (AMD EPYC, Intel Xeon).", "HSE06 single point, 4 runs (168 atoms): 606 to 761 s each on 16 vCPUs (AMD EPYC, Intel Xeon)."]}